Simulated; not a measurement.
{"formula": "Na2AuSb", "space_group": "Cmcm", "property": "point defect", "of": {"defect": "C on Sb's site"}, "method": {"name": "HSE06 supercell at one k-point, with the atoms held where r²SCAN+rVV10 left them after a search in PBEsol, and corrected for its size", "program": "VASP 6.6.1, with our DFT code for the band gap and the permittivities, and pydefect 0.10.1 for the correction"}, "notes": ["Charges from +3 to −1 were calculated, in a supercell of 48 atoms whose images lie 10.9 Å apart. There, at one mean-value k-point, away from Γ, VASP relaxed 19 defect structures with PBEsol, and then, with r²SCAN+rVV10, the best at each charge that the defect held. A relaxation stops, often at its first step in the second functional, once it is predicted to gain under 4 meV more in the first or 8 meV in the second, and that gain is counted. One that runs out of steps may have up to 50 meV left. The size correction (after Kumagai and Oba) uses a static permittivity of 11 to 29 by axis.", "The remaining notes are on the crystal's structure and ground state.", "Without spin–orbit coupling, a narrow gap in r²SCAN+rVV10 of a compound of Sb, Te, Hg or Tl can be too wide as well as too narrow.", "With spin–orbit coupling a gap in r²SCAN+rVV10 is usually too narrow, so it needn't be nearer the real one than the gap without."], "structure": {"cell": {"a": 9.181, "b": 7.519, "c": 5.82}, "sites": [["Na", "8g", 0.1784, 0.3365, 0.25], ["Au", "4a", 0, 0, 0], ["Sb", "4c", 0, 0.7019, 0.25]], "relaxed_in": "r²SCAN+rVV10", "starting_structure": "a measured one from the Crystallography Open Database"}, "values": {"host_band_gap_eV": 0.67, "stable_charges": [1, 0], "further_charges_may_be_stable": true, "transition_levels": [{"charges": "+1/0", "above_valence_band_eV": 0.15, "below_conduction_band_eV": 0.51}]}, "ground_state": {"method": "r²SCAN+rVV10", "program": "our DFT code", "energy_above_hull_meV_per_atom": 0, "magnetic_order": "none"}, "notes_on_the_results": {"notes": ["VASP then ran HSE06 on five of the defect's structures and on the perfect cell, with the atoms held. Those are the states that were stable in r²SCAN or might become so, and the hybrid hasn't tested any other charge. The valence-band top is the perfect cell's highest level, moved by r²SCAN's step from its k-point to the true top, and the gap of 0.7 eV is HSE06's by our DFT code. These values leave out spin–orbit coupling, which narrows the ground state's gap by 0.15 eV.", "As the Fermi level rises through the gap, the defect's charge goes from +1 to 0. (+1/0) lies 0.15 eV above the valence-band top and 0.51 eV below the conduction-band bottom. No negative state was found to be stable in the gap (though the crossing (0/−1) lies only 0.06 eV inside the conduction band).", "Counting from the valence-band top, the study from r²SCAN+rVV10's energies, in the same gap, has (+1/0) at 0.20 eV.", "At a charge of 0, with one unpaired electron and 57% of the atoms' spin on one C, it has 2 Au at 2.06 Å and 5 Na at 2.57 to 3.22 Å, where Sb had 2 Au at 2.67 Å and 8 Na at 3.12 to 3.35 Å (of which 3 Na are now 3.63 to 3.91 Å away), and lies 0.6 Å off the site. At a charge of +1, it has 2 Au at 1.97 Å and 4 Na at 2.55 to 3.36 Å, where Sb had 2 Au at 2.67 Å and 8 Na at 3.12 to 3.35 Å (of which 4 Na are now 3.83 to 4.38 Å away), and lies 1.0 Å off the site.", "By a count of its electrons this C is a single acceptor, with a closed shell at a charge of −1. That misses being stable by no more than this method can err, so it may well be stable. Only the nearest neighbours are listed, so longer bonds may be left out."], "on_the_method": {"known_error": "Only two deep acceptors' levels were checked, which were 0.06 and 0.13 eV deeper than measured."}}, "run_times": {"this_property": ["Our DFT code, r²SCAN single point, 2 runs (8 atoms): 9 s (48 k-points) and 17 s (192 k-points) on 4 vCPUs (Intel Xeon).", "Our DFT code, r²SCAN single point with band energies, 2 runs (8 atoms, 120 k-points): 19 s (bands at 64 k-points) and 23 s (bands at 118 k-points) on 4 vCPUs (AMD EPYC).", "Our DFT code, HSE06 single point with band energies (8 atoms, 105 k-points, bands at 7 k-points): 1.9 min on 16 vCPUs (AMD EPYC).", "Our DFT code, r²SCAN single point with band energies (8 atoms, 108 k-points, bands at 4 k-points): 11 s on 4 vCPUs (AMD EPYC).", "Our DFT code, r²SCAN DFPT Γ-point phonons, permittivity and Born charges with their ground state (8 atoms, 192 k-points, 1,200-point k-mesh for the density and further k-points of its own for the field's response): 1.8 min on 16 vCPUs (AMD EPYC).", "pydefect, finite-size charge corrections, 31 runs: 2 to 6 s each on 4 vCPUs, summing to 94 s.", "Its runs, timed or not, include those on the perfect crystal, and the semilocal search for the defect's structures."]}}